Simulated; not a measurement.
{"step": "C2H5* → C2H4* + H*", "covered_by": "Al*, 10 in the cell, or 9.3 a nm²", "face": "RuAl(100)", "about": "Part of a network of reactions for the thermal atomic layer deposition of RuAl on itself. The slab was cut from the crystal at rev-vdW-DF2's lattice (a = 2.993 Å), and is 8.8 Å thick, with its lowest 57% of atoms held and Al outermost. In rev-vdW-DF2 it had the lowest surface energy of 8 endings of 5 low-index faces that aren't polar, each in its smallest cell, at chemical potentials midway between those of the film's equilibria with its two neighbouring solids. In rev-vdW-DF2's tests of this slab with Cl, CO and an adatom, a finer k-mesh than the energies' moved an energy of adsorption by up to 0.02 eV (0.9%), a wider cell (where the site was the same) by 0.02 eV (0.9%), and more held layers by 0.02 eV (1.2%), where the percentages are of those energies' mean size.", "method": "Plane-wave PAW DFT in our DFT code. rev-vdW-DF2 made the structures and vibrations, from starts that learned potentials proposed, and r²SCAN+rVV10, optB88-vdW and RPBE are single points on those structures. optB88-vdW is close kin to rev-vdW-DF2, so their agreement shows little. RPBE has no dispersion, so it binds large fragments too weakly, to the slab and to each other. A star marks what is adsorbed. Energies are electronic, with no zero-point energy unless they say so. PET-MAD ran with D3 dispersion. The slab is Al48Ru36, with its lowest 48 atoms held, in a cell of 1.07 nm² by 27.5 Å, with a dipole correction. Its k-mesh is 2×2 shifted for structures and 3×3 for energies, which are extrapolated from a Gaussian smearing of 0.2 eV. Each energy had a search for lower electronic states. rev-vdW-DF2's also tested for a magnet, and the other methods have spin only where it found one. In a bond or a structure the slab's atoms are marked (s) and the layer's (l), and z is from the slab's highest atom under the layer alone. Atoms count as bonded within 1.22 times the sum of their covalent radii plus 0.1 Å, and hollows of different stacking aren't told apart. Wavenumbers are with the slab held still, so by the reduced mass the stretch of a bond to one of its atoms is too low, by up to about half where that atom is much the lighter. The layer is held still too, so the stretch of a heavy atom's bond to one of its light atoms can be several times too low. The layer serves as the surface. Its atoms stay near their places in the lowest arrangement found in which all touch the slab, and none of the slab's moves by over about 1.8 Å. Each energy is taken against that layer alone. Whatever the equation names is added to the whole layer. Whether such a layer would form, or last at a process's temperature, isn't tested here. Each reactant and product is at its lowest found, in a cell of its own with the whole layer.", "the_layer_alone_in_rev-vdW-DF2": {"copies_by_their_bonds": {"Al to 4 Al": 10}, "contacts_of_bonding_length_between_copies": {"Al–Al": 17}}, "search": "The learned potential PET-MAD began 18 scans and 40 guesses with the bonds half made, and refined the lowest. DFT tried 3 of its lowest paths, and a lower one may exist. Moves between sites are taken to be faster than the step.", "known_errors": ["Against 15 barriers of small molecules on Ru, Rh, Ir and NiAl, derived from measurements (three are those of functionals that match molecular beams, one of them RPBE), the mean absolute error was 0.41 eV (46% of the mean size) in rev-vdW-DF2, 0.50 (55%) in r²SCAN+rVV10, 0.35 (39%) in optB88-vdW and 0.16 (18%) in RPBE. On average rev-vdW-DF2 put the 7 from the gas 0.56 eV (77%) too low, the 5 splittings on the surface 0.29 eV (31%) too low and the 3 recombinations 0.28 eV (22%) too high. In rev-vdW-DF2, 29 differences between them of over 0.2 eV (0.87 on average) were 58% off, and 86% had the right sign. So rev-vdW-DF2 missed our pass mark (0.2 eV and 25%, with differences under 50% off and 85% right in sign). RPBE met it. Trends between faces are barely tested. No measured case had a halogen, a precursor or a large ligand, or was on Mo or a silicide.", "That check is of clean faces. Among spectators only two values were checked, water's binding among O on Ru and CO's barrier to burning among O on Rh (with 0.44 of a layer, against the measured 0.5), and the mean absolute error was 0.18 eV (20% of the mean size) in rev-vdW-DF2, 0.33 (37%) in r²SCAN+rVV10, 0.18 (21%) in optB88-vdW and 0.27 (30%) in RPBE. These are too few for a pass.", "A lower arrangement may exist. A fragment that is no step's reactant has seldom had such a start.", "Of 161 random states and tops on covered faces, a search twice as long from another seed found one lower by over 0.1 eV for 29 (18%), by 1.12 eV at most, and only a higher one for 25. It found one for 1 of the 2 that had none.", "In 14 random cases with no spin in the narrower cells, VASP's r²SCAN+rVV10 gave the saddles' heights over their two ends within 0.008 eV of this program's on average (1.0% of their mean size), and 0.04 eV at worst."], "outcome": "The top is a saddle that was converged on DFT's forces, with a negative curvature along its mode. DFT relaxations from its two sides gave the structures before and after it. Those could stop at 0.05 eV/Å, so either may be a shelf and no true minimum.", "top_above_the_reactants_eV": {"covered": {"rev-vdW-DF2": 1.55, "r²SCAN+rVV10": 1.53, "optB88-vdW": 1.62, "RPBE": 1.67, "range": "0.14 eV, 9% of their mean size (0.09 eV without RPBE)"}, "clean": {"rev-vdW-DF2": 1.22, "r²SCAN+rVV10": 1.33, "optB88-vdW": 1.21, "RPBE": 1.26}}, "top_above_the_products_eV": {"covered": {"rev-vdW-DF2": 1.12, "r²SCAN+rVV10": 1.19, "optB88-vdW": 1.15, "RPBE": 0.97, "range": "0.22 eV, 20% of their mean size (0.07 eV without RPBE)"}, "clean": {"rev-vdW-DF2": 0.75, "r²SCAN+rVV10": 0.59, "optB88-vdW": 0.82, "RPBE": 0.77}}, "reaction_energy_eV": {"covered": {"rev-vdW-DF2": 0.44, "r²SCAN+rVV10": 0.34, "optB88-vdW": 0.47, "RPBE": 0.71, "range": "0.37 eV, 76% of their mean size (0.13 eV without RPBE)", "signs": "agree"}, "clean": {"rev-vdW-DF2": 0.47, "r²SCAN+rVV10": 0.74, "optB88-vdW": 0.39, "RPBE": 0.5}}, "rise_of_the_top_from_the_clean_face_eV": {"rev-vdW-DF2": 0.45, "r²SCAN+rVV10": 0.11, "optB88-vdW": 0.57, "RPBE": 0.58, "range": "0.47 eV, 110% of their mean size (0.46 eV without RPBE)", "signs": "agree"}, "rates": {"about": "By transition-state theory, at kT/h over the highest in free energy of the top and the two sides, with no tunnelling, diffusion or count of equivalent paths. Where two fragments meet, a constant is per site, and is to be multiplied by both coverages. The adsorbate's atoms vibrate harmonically on a rigid slab, with imaginary modes and those under 50 cm⁻¹ raised to that, which understates the entropy of what is loosely bound. They leave out the layer's own vibrations and the entropy of its arrangements.", "°C": [200, 300, 400], "forward": {"rev-vdW-DF2_zero_point_change_to_the_top_eV": -0.18, "rev-vdW-DF2_prefactor_over_the_top_at_300_°C_per_s": "7.5e+11", "log10_rate_constant_per_s": {"rev-vdW-DF2": [-2.7, -0.2, 1.7], "r²SCAN+rVV10": [-2.4, 0.1, 1.9], "optB88-vdW": [-3.4, -0.7, 1.2], "RPBE": [-4.0, -1.2, 0.8], "range": [1.6, 1.3, 1.1], "range_without_RPBE": [1.0, 0.8, 0.7]}}, "backward": {"rev-vdW-DF2_zero_point_change_to_the_top_eV": -0.04, "rev-vdW-DF2_prefactor_over_the_top_at_300_°C_per_s": "5.8e+12", "log10_rate_constant_per_s": {"rev-vdW-DF2": [1.3, 3.3, 4.8], "r²SCAN+rVV10": [0.5, 2.7, 4.2], "optB88-vdW": [0.9, 3.0, 4.5], "RPBE": [2.9, 4.6, 5.9], "range": [2.4, 1.9, 1.7], "range_without_RPBE": [0.8, 0.6, 0.6]}}}, "in_rev-vdW-DF2": {"apart": {"C2H5*": "C to 1 Al", "C2H4*": "C to 1 Al (×2)", "H*": "H to 1 Ru"}, "along_the_path": {"before": {"eV_against_the_top_on_the_structures_mesh": -1.54, "parting_C4–H5_Å": 1.1, "bonded": "C to 1 Al"}, "top": {"eV_against_the_top_on_the_structures_mesh": 0.0, "parting_C4–H5_Å": 1.58, "bonded": "C to 1 Al (×2); H to 2 Al"}, "after": {"eV_against_the_top_on_the_structures_mesh": -1.28, "parting_C4–H5_Å": 2.73, "bonded": "C to 1 Al (×2); H to 2 Al"}}, "at_the_top": {"bonds_to_the_slab_Å": {"C1–Al(l)": [2.03], "C4–Al(l)": [2.23], "H5–Al(l)": [1.81, 1.98]}, "own_bonds_Å": {"C1–H2": 1.1, "C1–H3": 1.1, "C1–C4": 1.51, "C4–H6": 1.11, "C4–H7": 1.1}, "bader_charge_e": -1.42, "bader_charges_e": {"C1": -0.61, "H2": 0.0, "H3": 0.01, "C4": -0.4, "H5": -0.45, "H6": 0.01, "H7": 0.02}, "work_function_eV": {"the_layer_alone": 4.19, "with_it": 3.97}, "wavenumbers_cm-1": "1245i 114 189 205 314 427 552 704 760 924 967 976 1052 1178 1237 1372 1399 2870 2914 2964 2971", "structure_Å": "C1 0.00 0.00 3.63; H2 -0.80 -0.76 3.66; H3 -0.22 0.76 4.40; C4 1.36 -0.64 3.84; H5 1.15 -1.82 2.81; H6 2.14 0.12 4.04; H7 1.42 -1.39 4.64; Al(l) -0.23 1.00 1.87; Al(l) 2.37 -0.86 1.87; Al(l) 0.63 -3.41 1.75"}}, "run_times": ["a search for a fragment's layers with the learned potential PET-MAD (108 atoms): 731 s on 16 vCPUs (AMD EPYC).", "anneals by molecular dynamics, and relaxations with a learned potential, and not DFT (94 atoms): 96 s on one shared H100.", "relaxations with a learned potential, and not DFT (94 atoms): 1 s on one shared H100.", "rev-vdW-DF2 relaxation of a slab in our DFT code, 4 runs (94 atoms): 45 to 55 s each on 16 vCPUs (AMD EPYC).", "rev-vdW-DF2 single point on a slab in our DFT code, with a search for lower electronic states, 4 runs (94 to 101 atoms): 30 to 567 s each on 16 vCPUs (AMD EPYC, Intel Xeon).", "a search for a fragment's poses with the learned potential PET-MAD (101 atoms): 130 s on 16 vCPUs (AMD EPYC).", "a search for a step's saddles with the learned potential PET-MAD (101 atoms): 962 s on 16 vCPUs (AMD EPYC).", "rev-vdW-DF2 search for a saddle and its ends in our DFT code, with the learned potential PET-MAD choosing the steps (101 atoms): 728 s on 16 vCPUs (AMD EPYC).", "r²SCAN+rVV10 single point on a slab in our DFT code, with a search for lower electronic states, 2 runs (94 to 101 atoms): 227 to 268 s each on 16 vCPUs (Intel Xeon).", "optB88-vdW single point on a slab in our DFT code, with a search for lower electronic states, 2 runs (94 to 101 atoms): 35 to 148 s each on 16 vCPUs (AMD EPYC, Intel Xeon).", "RPBE single point on a slab in our DFT code, with a search for lower electronic states, 2 runs (94 to 101 atoms): 41 to 44 s each on 16 vCPUs (AMD EPYC).", "rev-vdW-DF2 force constants of an adsorbate by finite differences in our DFT code, 2 runs (101 atoms): 282 to 410 s each on 16 vCPUs (AMD EPYC, Intel Xeon)."]}